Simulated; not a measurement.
{"formula": "CrMn2CuN", "space_group": "P-4m2", "property": "plasma frequency and Fermi velocity", "method": {"name": "r²SCAN", "program": "The DFT code and BoltzTraP2 26.3.1", "known_error": "In our tests on 28 metals, its plasma frequencies missed the measured ones by 13% in the median and were mostly too high, most of all in the magnets Fe and FeSn, at 1.7 and 2.6 times the measured."}, "notes": ["BoltzTraP2 interpolated the bands from 168 irreducible k-points. The sums over the Fermi surface are at 300 K, without spin–orbit coupling. The plasma frequency is Drude's, unscreened. All electrons are taken to have one mean free path λ, which isn't calculated. Correlations that make electrons heavier are left out.", "These are the figures of the magnetic order that is given, and can change much with that order.", "The remaining notes are on the crystal's structure and ground state.", "r²SCAN can give a metal moments that are too large, or that the real one lacks, and can choose the wrong order.", "r²SCAN's large moments on Mn made several metals' volumes over 5% too large in our tests."], "caution": "The crystal's structure or ground state is in some doubt; see the notes after the results.", "values": {"plasma_frequency_eV": 2.98, "rms_fermi_velocity_1e5_m_per_s": 3.53, "resistivity_times_mean_free_path_1e-16_ohm_m2": 20.3, "lowest_plasma_frequency_eV": 1.78, "highest_plasma_frequency_eV": 3.43, "resistivity_times_mean_free_path_along_best_axis_1e-16_ohm_m2": 15.6, "resistivity_times_mean_free_path_along_worst_axis_1e-16_ohm_m2": 51.1}, "structure": {"cell": {"a": 3.926, "c": 3.932}, "sites": [["Cr", "1a", 0, 0, 0], ["Mn", "2g", 0, 0.5, 0.4617], ["Cu", "1b", 0.5, 0.5, 0], ["N", "1d", 0, 0, 0.5]], "relaxed_in": "r²SCAN", "starting_structure": "a calculated one from the Alexandria database"}, "ground_state": {"method": "r²SCAN", "program": "dft", "energy_above_hull_meV_per_atom": 99, "magnetic_order": "antiferromagnetic", "kind_of_order_is_decided_in_this_method": false}, "notes_on_the_results": {"notes": ["The plasma frequency is 3.43 eV in the ab plane and 1.78 along c, with a root mean square of 2.98. On their own k-mesh, these sums have 0.33 states per eV and atom at the Fermi level.", "The resistivity times λ is 15.6 × 10⁻¹⁶ Ω m² in the ab plane and 51.1 along c, with a harmonic mean of 20.3.", "The remaining notes are on the crystal's structure and ground state.", "The crystal's relaxation began in space group P4/mmm with 5 atoms in the primitive cell, and didn't keep that symmetry.", "The magnetic order is undecided, since the runs disagree on how the lowest states rank."]}, "run_times": {"this_property": ["r²SCAN single point with band energies, 3 runs (10 atoms, 810 k-points, spin-polarised): from 19 s (bands at 72 k-points) to 37 s (bands at 320 k-points) on 16 vCPUs (AMD EPYC), summing to 80 s.", "BoltzTraP2, band interpolation and Boltzmann transport, 2 runs (10 atoms, 10 bands): 6 s (72 irreducible k-points) and 6 s (168 irreducible k-points) on 4 vCPUs (Intel Xeon).", "Together these used 22 vCPU-minutes."]}}